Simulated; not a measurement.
{"formula": "CmFe2AsN", "space_group": "Cmcm", "property": "electric field gradients and quadrupole couplings", "method": {"name": "r²SCAN", "program": "dft", "known_error": "In our tests on 74 crystals, none a known magnet or with a U, 83 quadrupole couplings lay typically 10% from the measured ones, but small ones can be far off, and in four salts with nearly degenerate d orbitals Fe's Mössbauer splittings were mostly 1.6 to 3 times too large."}, "notes": ["The gradients are for atoms at rest. Vzz is the tensor's principal value of largest size. A coupling is the size of eQVzz/h, for the isotope's tabulated quadrupole moment Q (Stone, IAEA, INDC(NDS)-0833, 2021).", "Spin–orbit coupling is left out, which can move the gradients at and beside Cm. In our tests it moved some heavy elements' by next to nothing, and Bi's in Bi₂Se₃ by over half.", "The remaining notes are on the crystal's structure and ground state.", "Nearly all the compounds of Cm from which the hull is built are copies of like elements' compounds, so a missing competing phase is likelier than usual.", "A non-collinear magnetic order, of which none was calculated, may be lower.", "r²SCAN can give a metal moments that are too large, or that the real one lacks, and can choose the wrong order."], "caution": "Some of these results are doubtful; see the notes after them.", "structure": {"cell": {"a": 3.561, "b": 11.207, "c": 7.261}, "sites": [["Cm", "4c", 0, 0.465, 0.25], ["Fe", "8f", 0, 0.1692, 0.0481], ["As", "4c", 0, 0.7354, 0.25], ["N", "4a", 0, 0, 0]], "relaxed_in": "r²SCAN", "starting_structure": "a calculated one, made by putting other elements into a structure from the Materials Project or the Crystallography Open Database, with its cell estimated from like compounds, by learned potentials and a fit to DFT's volumes"}, "values": {"sites": {"Cm": {"Vzz_1e21_V_per_m2": null}, "Fe": {"Vzz_1e21_V_per_m2": -2.14, "asymmetry": 0.63}, "As": {"Vzz_1e21_V_per_m2": 1.09, "asymmetry": 0.91, "Vzz_axis": "at 22° to its shortest bond (to Fe)", "isotope": "75As", "quadrupole_coupling_size_MHz": 8.23, "highest_NQR_line_MHz": 4.65}, "N": {"Vzz_1e21_V_per_m2": 0.75, "asymmetry": 0.15, "isotope": "14N", "quadrupole_coupling_size_MHz": 0.372, "highest_NQR_line_MHz": 0.293}}}, "ground_state": {"method": "r²SCAN", "program": "dft", "energy_above_hull_meV_per_atom": 0, "magnetic_order": "ferrimagnetic", "kind_of_order_is_decided_in_this_method": false}, "notes_on_the_results": {"notes": ["In 10²¹ V/m², Vzz comes out as +31.0 (asymmetry 0.17) at Cm. That isn't given as a value, since the f shell may be partly filled, and this calculation can't be relied on for which of its orbitals are filled.", "By Löwdin's projections, As's p orbital along the axis of Vzz holds 1.34 electrons, and the two across it 1.32 each on average. These counts move charge from anions to cations, so they compare only between sites with like neighbours, and to about 0.03 electron. In our tests an imbalance of under 0.2 electron followed the gradient poorly.", "At Fe and N, a coarser mesh of k-points may change the gradient by up to a quarter, or by 0.04 × 10²¹ V/m² where it is small.", "The gradients are those of the magnetic state, whose order, uneven filling of the orbitals or slight distortion can give a site a gradient or an asymmetry that the structure's symmetry forbids. Where it makes a site's atoms differ, the largest is given. Vzz runs from −2.14 to −1.71 at Fe and from +0.64 to +0.75 at N. An NQR line leaves out the hyperfine field of that order, which would split it.", "Where the asymmetry is near 1, Vzz's sign and axis say little.", "The remaining notes are on the crystal's structure and ground state.", "The magnetic order is undecided, since the lowest states are too close to rank with confidence."]}, "run_times": {"this_property": ["r²SCAN single point with electric field gradients, 2 runs (10 atoms, spin-polarised): 80 s (1,296 k-points) and 5.1 min (2,688 k-points) on 16 vCPUs.", "r²SCAN single point (10 atoms, 600 k-points, spin-polarised): 55 s on 16 vCPUs (Intel Xeon).", "Together these used 2.0 vCPU-hours."]}}